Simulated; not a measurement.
{"formula": "NdCoGe3", "space_group": "I4mm", "property": "orbital make-up of the electronic states", "method": {"name": "r²SCAN, with Löwdin's projections of the states", "program": "our DFT code", "known_error": "In our tests on 61 crystals, our DFT code and VASP agreed within 0.05 eV on a centre and 1 point on a share nine times in ten, but another choice of orbitals often changes a share by 10 to 60% of itself, and typically moves a centre by 0.1 eV, or by 0.3 for an early metal's d and 0.7 for a metal's p."}, "notes": ["Our DFT code projects the states on free atoms' orbitals, made orthogonal by Löwdin's method, and our own script averages over energy, so counts and shares are approximate.", "A shell's centre is the mean energy of the middle 80% of its filled states, over all its element's atoms, and its marks are the means around their 10% and 90% points. Its count includes its share of the bonds, so a formally empty shell has one too.", "Energies are from the Fermi level, and states are counted down to −12 eV, or −17 for Nd 5d, Ge 4s and Ge 4p. A shell may have gaps between its marks, so its centre is a mean and needn't be a level. Weight in a distant band can pull a mark far out, and the centre too.", "Densities of states are of both spins, and are converged to about 5%, except beside narrow peaks and in dips. Those at the Fermi level are averaged over about 0.1 eV, so beside a steep edge they take in its tail.", "The rest of the states lies in shells that aren't named, such as most elements' outer s, or in no orbital, as between the atoms. Most metals' empty p shells aren't projected on, so their neighbours' counts and shares take in part of that weight.", "The d shell of Nd is wide enough to take in part of the neighbours' states, so its weight in the filled states and at the Fermi level can be too high.", "The remaining notes are on the crystal's structure and ground state.", "Nd is calculated as trivalent, with its 4f electrons held in the core, so their moment and levels are left out. Its PAW file is pslibrary's, regenerated with an added f projector that was set by agreement with VASP."], "caution": "The crystal's structure or ground state is in some doubt; see the notes after the results.", "values": {"filled_shells": {"Nd 5d": {"electrons_per_atom": 2.3, "centre_eV": -3.26, "lower_mark_eV": -9.0, "upper_mark_eV": -0.9}, "Co 3d": {"electrons_per_atom": 8.0, "centre_eV": -1.98, "lower_mark_eV": -3.7, "upper_mark_eV": -0.9}, "Ge 4s": {"electrons_per_atom": 1.4, "centre_eV": -8.75, "lower_mark_eV": -11.6, "upper_mark_eV": -3.8}, "Ge 4p": {"electrons_per_atom": 2.7, "centre_eV": -3.61, "lower_mark_eV": -8.2, "upper_mark_eV": -1.2}}, "states_at_the_fermi_level_per_eV_per_atom": 0.33, "mean_states_per_eV_per_atom_in_ranges_from_the_fermi_level": {"−1.5 to 0 eV": 0.58, "−0.3 to 0 eV": 0.33, "0 to 0.3 eV": 0.32, "0 to 1.5 eV": 0.4}, "shares_at_the_fermi_level_percent": {"Ge 4p": 37, "Co 3d": 35, "Nd 5d": 15, "Ge 4s": 8, "the rest": 5}, "states_at_the_fermi_level_per_eV_per_atom_of_its_element": {"Nd 5d": 0.25, "Co 3d": 0.59, "Ge 4s": 0.045, "Ge 4p": 0.2}}, "structure": {"cell": {"a": 4.297, "c": 9.807}, "sites": [["Nd", "2a", 0, 0, 0], ["Co", "2a", 0, 0, 0.3333], ["Ge", "2a", 0, 0, 0.5647], ["Ge", "4b", 0, 0.5, 0.2409]], "relaxed_in": "r²SCAN", "starting_structure": "a calculated one from the Materials Project"}, "ground_state": {"method": "r²SCAN", "program": "our DFT code", "energy_above_hull_meV_per_atom": 0, "magnetic_order_without_4f_moments": "none"}, "notes_on_the_results": {"notes": ["Within 1.5 eV of the Fermi level the density of states, per eV and atom and averaged over about 0.1 eV, is highest (1.38) at −1.25 eV. It stays above half of that from −1.43 to −1.07 eV. Within 1.5 eV of the Fermi level it is lowest (0.29) at +0.65 eV.", "The remaining notes are on the crystal's structure and ground state.", "Learned potentials relaxed some other structures of this formula and put them higher, and DFT didn't calculate them, so one may still be lower."]}, "run_times": {"this_property": ["Our DFT code, r²SCAN single point with density of states (5 atoms, 9×9×9 k-mesh, 17×17×17 k-mesh for the density of states): 63 s on 4 vCPUs (AMD EPYC)."]}}